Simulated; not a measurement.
{"material": "amorphous SiO₂/largely crystalline HfO₂ with an oxide layer of 50% Be and 50% Sn", "family": "dipole layers between amorphous silica and largely crystalline hafnia", "design": {"dopant": "Sn", "codopant": "Be", "share": 50}, "added_cations_1e14_per_cm2": {"Be": 3.63, "Sn": 3.63}, "method": "Learned potentials made this structure. NEP89 quenched the two films, and PET-MAD relaxed them, and then, with every mass set to 25 u, melted the middle of the stack at 5000 K, held it at 3200 K for 4.5 ps, cooled it to 1400 K in 9 ps and then to 100 K, and relaxed it. r²SCAN at 500 eV (PAW, Γ point, dipole correction) then relaxed it for up to 12 steps, towards 0.12 eV/Å. Atoms tagged 0 stayed where the potentials put them, and those tagged 2 moved as one body. The undoped stacks' and crystalline oxides' values were calculated beforehand in the DFT code, with the same PAW files. A threshold shift is the vacuum step of a blank, which is the same stack with a layer of HfO₂, less this stack's.", "check_against_measurements": "This method missed its check: for six elements, differences between mean shifts were 0.32 V off, where 0.25 was allowed and predicting no change gives 0.44. That supports a large change's direction, and not its size. The other quantities are unchecked. No measured shift was compared for Be. No measured shift was compared for Sn.", "limits": "There is no silicon channel, gate metal or fixed charge, and the layer was put at the interface by hand. The potentials have no explicit long-range electrostatics. PET-MAD's energies favour large dipoles more than r²SCAN's do, so it probably exaggerates differences between layers. The slab's free faces can set its gap. The melt's height is fixed by an assumed volume for each oxide, which the added thickness mostly repeats.", "note": "This is one small glass. Its step scatters from glass to glass by 0.6 to 1.2 V, depending on the layer, so only the mean of many is a prediction. A state's shares are as the DFT code divides it among the atoms, and another division would give other shares.", "zero_of_the_shifts": "The blank only adds HfO₂ to HfO₂, which should shift nothing, yet its vacuum step lies 0.26 ± 0.05 V from that of the stack with no layer, for an unknown cause. So the zero of these shifts is unsure by about that much, and those from the blank were mostly more negative than the measured ones.", "threshold_shift_of_all_cells_V": {"mean": -0.002, "standard_error": 0.074, "cells": 120, "mean_from_the_stack_with_no_layer": 0.257}, "r2SCAN": {"vacuum_step_hafnia_less_silica_eV": -3.069, "slab_gap_eV": 0.557, "highest_filled_state_shares": {"O": 0.93, "Si": 0.04, "Hf": 0.0, "Be": 0.02, "Sn": 0.0}, "lowest_empty_state_shares": {"O": 0.56, "Si": 0.03, "Hf": 0.05, "Be": 0.01, "Sn": 0.35}, "threshold_shift_V": 1.979, "largest_force_left_eV_per_angstrom": 0.887, "dopants": {"Be": {"effective_coordination_number": 3.13, "oxygen_bond_angstrom": 1.594, "share_of_its_oxygens_on_Si": 0.38, "share_of_its_oxygens_on_Hf": 0.62}, "Sn": {"effective_coordination_number": 4.95, "oxygen_bond_angstrom": 2.046, "share_of_its_oxygens_on_Si": 0.44, "share_of_its_oxygens_on_Hf": 0.72}}, "Si_O_Si_bridges": 38, "oxygens_on_one_Si": 20, "O_O_bonds": 0}, "structure_from_the_learned_potentials": {"cell_angstrom": [10.5, 10.5, 28.0], "elements": "O O O Si O O Si Si O O O O O O Si O O Si Si O O O Si O O Si Si Si Si O O O Si Si O O O O O O O O O Si O Si O O O O O O Si Si Si O Si O Si O Si O O Si O Si Si O O O O O O O Hf Hf O O O Hf O O O Hf O Hf Hf O O O O Hf O Hf O O Hf O Hf O Hf O O Hf O Hf O O O O O O Hf O O O O Hf Hf Hf O O O O O Hf O Hf O O O Hf Hf Hf O O Hf O Hf O O O O O O O Be Sn O Sn O O Be Sn O Be O Be O O Sn O O O", "tags": "01010100010011000111100111110000001010000111001100110011100000001111001121211112211112222111111121111222212212222111221122211112121121122122112111111111111111111111", "positions_angstrom": [[1.491, 1.993, 8.684], [0.481, 4.567, 12.706], [9.067, 2.102, 5.178], [6.221, 7.693, 17.164], [9.126, 8.83, 7.336], [3.282, 4.956, 11.461], [10.117, 4.784, 8.06], [3.852, 3.66, 6.347], [1.049, 8.034, 7.402], [5.85, 0.874, 14.498], [8.272, 7.332, 5.335], [5.706, 0.946, 7.905], [7.268, 2.104, 9.686], [0.227, 10.16, 8.891], [5.2, 6.271, 6.962], [8.322, 10.027, 5.14], [3.523, 3.583, 7.907], [0.614, 1.068, 9.639], [3.257, 6.556, 11.667], [3.722, 2.807, 13.145], [6.967, 8.753, 11.952], [2.605, 4.09, 5.435], [10.39, 8.672, 8.338], [1.272, 0.695, 11.085], [9.684, 6.594, 11.783], [8.336, 2.112, 10.913], [6.928, 8.612, 10.293], [0.416, 6.171, 12.783], [1.323, 4.971, 5.809], [8.034, 4.657, 5.532], [4.728, 7.453, 5.956], [4.507, 6.543, 8.409], [7.152, 0.854, 8.656], [3.943, 8.838, 6.252], [3.091, 7.501, 10.314], [4.949, 4.838, 6.257], [9.765, 5.117, 9.625], [9.481, 3.463, 7.356], [6.614, 1.457, 5.459], [8.233, 0.871, 7.437], [0.058, 4.29, 5.07], [7.448, 9.979, 9.542], [0.128, 8.816, 17.049], [4.074, 7.923, 9.094], [1.112, 4.947, 7.437], [1.286, 8.006, 5.79], [9.74, 1.837, 10.185], [5.654, 3.802, 11.763], [4.82, 10.1, 5.825], [6.773, 6.34, 7.223], [8.449, 3.525, 11.84], [10.307, 7.705, 9.586], [9.26, 3.594, 5.739], [5.319, 1.043, 6.315], [4.011, 3.493, 11.653], [5.94, 7.066, 15.711], [0.814, 0.26, 12.561], [9.29, 6.03, 7.42], [9.034, 8.709, 5.711], [0.013, 8.662, 5.062], [8.076, 6.075, 6.339], [2.578, 8.879, 5.401], [1.52, 6.485, 5.312], [8.101, 0.973, 5.814], [5.406, 8.53, 9.794], [2.897, 9.553, 14.461], [9.327, 6.617, 10.223], [10.067, 9.701, 12.533], [3.565, 8.89, 7.831], [4.25, 2.17, 5.919], [7.822, 1.107, 12.057], [10.369, 6.656, 14.246], [6.789, 5.448, 22.232], [10.172, 6.001, 16.844], [4.077, 5.686, 22.332], [6.936, 0.388, 16.085], [8.387, 10.463, 17.675], [7.282, 9.04, 14.552], [4.331, 8.908, 14.174], [4.194, 1.783, 22.371], [8.101, 0.334, 22.374], [9.0, 3.809, 14.278], [4.983, 3.326, 18.853], [4.427, 9.38, 18.686], [5.093, 7.293, 18.308], [6.858, 7.376, 21.545], [1.295, 3.642, 20.763], [5.155, 7.398, 22.765], [10.375, 3.566, 22.351], [3.03, 0.466, 15.366], [2.38, 6.573, 19.346], [4.301, 2.039, 14.879], [9.833, 3.597, 18.292], [9.754, 2.044, 15.148], [8.25, 1.415, 19.991], [7.402, 5.958, 13.772], [9.451, 9.156, 22.167], [3.181, 9.536, 20.291], [1.313, 7.186, 17.552], [2.697, 8.68, 17.844], [6.427, 3.613, 17.235], [7.918, 8.134, 22.938], [8.204, 6.258, 20.401], [9.067, 5.185, 21.926], [5.584, 2.032, 20.938], [9.547, 1.629, 18.376], [2.608, 2.192, 21.29], [4.787, 5.473, 20.517], [5.616, 0.468, 19.113], [2.223, 5.098, 21.769], [2.872, 0.075, 22.531], [8.376, 9.089, 20.457], [6.279, 3.954, 20.784], [4.976, 4.997, 16.983], [5.472, 1.782, 16.861], [0.427, 10.461, 18.923], [10.15, 6.845, 22.411], [4.066, 9.012, 22.001], [3.888, 5.268, 18.656], [5.875, 7.748, 13.797], [4.524, 3.733, 22.846], [5.385, 0.093, 22.492], [7.912, 3.373, 21.83], [10.407, 5.12, 20.362], [10.408, 7.217, 19.084], [9.048, 5.408, 18.531], [2.299, 3.858, 18.856], [9.278, 1.877, 21.708], [7.313, 4.236, 19.061], [0.099, 0.428, 22.319], [3.322, 0.652, 18.118], [1.743, 10.281, 17.014], [6.721, 0.193, 20.866], [9.252, 8.881, 18.48], [8.103, 2.237, 16.662], [2.77, 7.426, 22.227], [1.58, 0.296, 20.798], [7.766, 7.588, 17.778], [1.187, 6.903, 21.02], [5.692, 8.847, 20.598], [0.249, 1.969, 20.236], [1.948, 8.765, 15.483], [0.729, 8.872, 21.134], [5.866, 9.319, 17.036], [0.374, 1.424, 16.673], [0.316, 1.533, 13.527], [9.713, 3.823, 12.772], [8.938, 5.746, 15.222], [2.136, 10.021, 13.124], [6.884, 4.084, 13.233], [7.822, 7.253, 10.001], [8.603, 0.573, 14.784], [2.871, 2.743, 9.005], [8.209, 9.985, 13.073], [7.849, 5.061, 16.73], [2.258, 3.903, 17.261], [3.016, 3.263, 16.061], [4.712, 1.612, 18.337], [2.442, 5.532, 16.974], [5.873, 3.627, 14.907], [3.759, 5.196, 15.254], [3.564, 2.622, 10.412], [4.642, 6.902, 12.441], [1.862, 6.855, 12.498]]}, "structure_after_r2SCAN": {"cell_angstrom": [10.5, 10.5, 28.0], "elements": "O O O Si O O Si Si O O O O O O Si O O Si Si O O O Si O O Si Si Si Si O O O Si Si O O O O O O O O O Si O Si O O O O O O Si Si Si O Si O Si O Si O O Si O Si Si O O O O O O O Hf Hf O O O Hf O O O Hf O Hf Hf O O O O Hf O Hf O O Hf O Hf O Hf O O Hf O Hf O O O O O O Hf O O O O Hf Hf Hf O O O O O Hf O Hf O O O Hf Hf Hf O O Hf O Hf O O O O O O O Be Sn O Sn O O Be Sn O Be O Be O O Sn O O O", "tags": "01010100010011000111100111110000001010000111001100110011100000001111001121211112211112222111111121111222212212222111221122211112121121122122112111111111111111111111", "positions_angstrom": [[1.491, 1.993, 8.684], [0.407, 4.631, 12.76], [9.067, 2.102, 5.178], [6.04, 7.792, 16.813], [9.126, 8.83, 7.336], [3.13, 4.863, 11.174], [10.117, 4.784, 8.06], [3.852, 3.66, 6.347], [1.049, 8.034, 7.402], [5.934, 1.057, 14.205], [8.272, 7.332, 5.335], [5.706, 0.946, 7.905], [7.238, 2.16, 9.611], [0.193, 10.165, 8.872], [5.2, 6.271, 6.962], [8.322, 10.027, 5.14], [3.523, 3.583, 7.907], [0.59, 1.07, 9.584], [3.126, 6.383, 11.692], [3.757, 2.822, 12.88], [6.877, 8.808, 11.846], [2.605, 4.09, 5.435], [10.39, 8.672, 8.338], [1.264, 0.675, 11.012], [9.542, 6.563, 11.726], [8.323, 2.232, 10.795], [6.96, 8.645, 10.182], [0.292, 6.234, 12.708], [1.323, 4.971, 5.809], [8.034, 4.657, 5.532], [4.728, 7.453, 5.956], [4.507, 6.543, 8.409], [7.152, 0.854, 8.656], [3.943, 8.838, 6.252], [3.363, 7.5, 10.5], [4.949, 4.838, 6.257], [9.768, 5.114, 9.619], [9.481, 3.463, 7.356], [6.614, 1.457, 5.459], [8.233, 0.871, 7.437], [0.058, 4.29, 5.07], [7.526, 10.037, 9.575], [0.065, 8.944, 16.641], [4.114, 7.932, 9.081], [1.112, 4.947, 7.437], [1.286, 8.006, 5.79], [9.734, 1.865, 10.159], [5.604, 3.993, 11.484], [4.82, 10.1, 5.825], [6.773, 6.34, 7.223], [8.427, 3.714, 11.587], [10.307, 7.711, 9.601], [9.26, 3.594, 5.739], [5.319, 1.043, 6.315], [4.015, 3.472, 11.389], [5.489, 7.118, 15.378], [0.615, 0.246, 12.403], [9.29, 6.03, 7.42], [9.034, 8.709, 5.711], [0.013, 8.662, 5.062], [8.076, 6.075, 6.339], [2.578, 8.879, 5.401], [1.52, 6.485, 5.312], [8.101, 0.973, 5.814], [5.464, 8.599, 9.658], [2.837, 9.519, 14.208], [9.29, 6.612, 10.145], [9.801, 9.789, 12.256], [3.565, 8.89, 7.831], [4.25, 2.17, 5.919], [7.758, 1.385, 12.056], [10.255, 6.871, 14.106], [6.75, 5.542, 21.905], [10.216, 5.976, 16.552], [4.038, 5.779, 22.005], [6.867, 0.482, 15.919], [8.308, 10.553, 17.404], [7.173, 9.095, 14.456], [4.286, 9.11, 13.575], [4.155, 1.876, 22.044], [8.062, 0.427, 22.047], [8.801, 3.901, 14.04], [4.975, 3.393, 18.588], [4.356, 9.499, 18.397], [4.973, 7.42, 18.003], [6.82, 7.469, 21.219], [1.256, 3.735, 20.436], [5.117, 7.492, 22.438], [10.336, 3.659, 22.024], [2.972, 0.483, 15.047], [2.306, 6.638, 18.955], [4.272, 2.049, 14.589], [9.825, 3.654, 18.01], [9.656, 2.135, 14.917], [8.206, 1.517, 19.675], [7.28, 6.116, 13.556], [9.413, 9.249, 21.84], [3.154, 9.678, 19.994], [1.317, 7.347, 17.08], [2.536, 8.87, 17.726], [6.464, 3.663, 17.071], [7.879, 8.227, 22.612], [8.166, 6.352, 20.074], [9.029, 5.278, 21.599], [5.546, 2.125, 20.612], [9.525, 1.695, 18.11], [2.569, 2.285, 20.963], [4.749, 5.566, 20.19], [5.593, 0.568, 18.737], [2.184, 5.191, 21.442], [2.833, 0.168, 22.204], [8.338, 9.182, 20.13], [6.24, 4.047, 20.457], [5.067, 5.097, 16.794], [5.372, 1.921, 16.536], [0.356, 10.545, 18.582], [10.112, 6.938, 22.085], [4.028, 9.105, 21.674], [3.835, 5.402, 18.378], [5.835, 7.908, 13.488], [4.486, 3.826, 22.519], [5.346, 0.186, 22.165], [7.874, 3.466, 21.503], [10.392, 5.222, 20.034], [10.353, 7.322, 18.685], [9.104, 5.457, 18.263], [2.287, 4.042, 18.282], [9.24, 1.97, 21.382], [7.352, 4.285, 18.795], [0.061, 0.521, 21.992], [3.246, 0.826, 17.825], [1.69, 10.408, 16.766], [6.682, 0.286, 20.539], [9.184, 8.919, 18.11], [8.025, 2.336, 16.43], [2.732, 7.519, 21.9], [1.542, 0.389, 20.471], [7.624, 7.733, 17.273], [1.148, 6.996, 20.693], [5.653, 8.94, 20.271], [0.225, 2.061, 19.912], [2.206, 8.578, 15.354], [0.69, 8.965, 20.808], [5.678, 9.401, 16.653], [0.338, 1.54, 16.372], [0.181, 1.565, 13.328], [9.622, 3.937, 12.591], [8.864, 5.846, 15.002], [1.767, 9.854, 13.07], [6.859, 4.241, 12.918], [7.792, 7.264, 9.926], [8.564, 0.595, 14.657], [2.877, 2.668, 8.914], [8.026, 10.172, 12.95], [7.784, 5.169, 16.48], [2.317, 4.192, 16.712], [3.106, 3.604, 15.505], [4.649, 1.747, 18.053], [2.64, 5.829, 16.39], [5.705, 3.92, 14.56], [4.185, 5.383, 15.02], [3.665, 2.463, 10.242], [4.263, 6.33, 13.038], [1.735, 6.852, 12.366]]}, "run_times": ["melt and quench of 2 cells with the learned potential PET-MAD, 64 runs (164 atoms): 2,167 to 7,486 s each on 4 vCPUs (AMD EPYC, Intel Xeon).", "r²SCAN relaxation, 128 runs (164 atoms): 135 to 988 s each on 16 vCPUs (AMD EPYC, Intel Xeon).", "HSE06 single point, 4 runs (164 atoms): 730 to 1,393 s each on 16 vCPUs (AMD EPYC, Intel Xeon)."]}